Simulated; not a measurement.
{"formula": "MgCd4S5", "space_group": "I-4", "property": "surface energy and band edges", "of": {"face": "(2 1 0)", "termination": "MgCd4S5, with MgCd4S5 at 2.05 Å beneath it as cut"}, "method": {"name": "r²SCAN+rVV10 on a slab, with HSE06 for the band edges that are marked so", "program": "dft", "known_error": "In our tests on ten faces, ionisation energies were on average 0.4 eV off in HSE06 and 0.8 in r²SCAN, and up to 1.1 and 1.7 too low (MgO), and seven faces' affinities 0.3 and 0.4 eV off on average, and up to 0.9 and 1.2; the surface energy is untested."}, "notes": ["The cut breaks 6.7 Cd–S (2.53 to 2.54 Å) and 1.7 Mg–S (2.44 Å) bonds per nm², for the two new faces together.", "The slab is bare and stoichiometric. A learned potential (PET-OMat) chose its cut and starting positions, from which r²SCAN+rVV10 relaxed it, with its middle held. A reconstruction may have been missed.", "The remaining notes are on the crystal's structure and ground state.", "The gap in r²SCAN+rVV10 is typically 20 to 30% too narrow, by our tests."], "values": {"surface_energy_J_per_m2": 0.63, "ionisation_energy_eV": 6.37, "electron_affinity_eV": 4.39, "ionisation_energy_hse06_eV": 6.73, "electron_affinity_hse06_eV": 4.14, "gap_at_face_eV": 1.98, "tensile_surface_stress_averaged_over_directions_N_per_m": 0.1, "outer_atoms_move_out_from_slab_middle_A": {"S": 0.15, "Cd": -0.44, "Mg": -0.37}}, "structure": {"cell": {"a": 9.181, "c": 5.81}, "sites": [["Mg", "2a", 0, 0, 0], ["Cd", "8g", 0.1005, 0.2981, 0.5008], ["S", "2c", 0, 0.5, 0.25], ["S", "8g", 0.0966, 0.8053, 0.7585]], "relaxed_in": "r²SCAN+rVV10", "starting_structure": "a calculated one, made by putting other elements into a structure from the Materials Project or the Crystallography Open Database and relaxing it with the learned potential PET-OMat", "slab": {"atoms": 80, "thickness_A": 16.4, "surface_cell": {"a": 5.81, "b": 20.53, "gamma": 90.0}}}, "ground_state": {"method": "r²SCAN+rVV10", "program": "dft", "energy_above_hull_meV_per_atom": 14, "magnetic_order": "none"}, "run_times": {"this_property": ["The learned potential PET-OMat, first guess at the structure, which DFT may not use (10 atoms): 8 s on 4 vCPUs (AMD EPYC).", "The learned potential PET-OMat, screening and relaxations of candidate slabs, 4 runs (at most 128 atoms): from 34 s (1 face) to 3.4 min (15 faces) on 16 vCPUs, summing to 6.4 min.", "r²SCAN+rVV10 relaxation in a fixed cell (50 atoms, 3 k-points, cell with vacuum, 5 steps): 1.9 min on 4 vCPUs (Intel Xeon Platinum 8375C).", "r²SCAN+rVV10 relaxation in a fixed cell, 5 runs (cell with vacuum): from 24 s (50 atoms, 3 k-points, 5 steps) to 51 s (40 atoms, 6 k-points, 7 steps) on 16 vCPUs (AMD EPYC), summing to 3.1 min.", "r²SCAN+rVV10 single point, 5 runs: from 7 s (10 atoms, 48 k-points) to 2.1 min (50 atoms, 4 k-points, cell with vacuum) on 4 vCPUs, summing to 3.5 min.", "r²SCAN+rVV10 single point, 15 runs: from 13 s (50 atoms, 3 k-points, cell with vacuum) to 3.7 min (50 atoms, 64 k-points, cell with vacuum) on 16 vCPUs, summing to 12 min.", "r²SCAN+rVV10 single point with band energies, 3 runs (cell with vacuum): from 86 s (60 atoms, 15 k-points, bands at 18 k-points) to 4.5 min (80 atoms, 6 k-points, bands at 17 k-points) on 16 vCPUs, summing to 9.2 min.", "r²SCAN+rVV10 single point with band energies (10 atoms, 45 k-points, bands at 1 k-point): 5 s on 4 vCPUs (AMD EPYC).", "HSE06 single point (10 atoms, 45 k-points): 12 s on 16 vCPUs (AMD EPYC).", "HSE06 single point, 3 runs (cell with vacuum): from 57 s (50 atoms, 2 k-points) to 3.2 min (50 atoms, 3 k-points) on 16 vCPUs, summing to 6.9 min.", "Together these used 11 vCPU-hours.", "These runs were for 5 cuts of its faces together."]}}